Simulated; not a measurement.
{"material": "amorphous Si₀.₉Ga₀.₁O₁.₆₇N₀.₁₉ on monolayer MoTe₂", "family": "amorphous insulators on monolayer channels", "design": {"channel": "MoTe2", "host": "Si", "guest": "Ga", "share": 0.1, "nitrogen": 0.1}, "what": "one periodic stack of amorphous Si₀.₉Ga₀.₁O₁.₆₇N₀.₁₉ and monolayer MoTe₂, with two interfaces", "formula": "Ga6Mo12H8N12O97Si51Te24", "method": "A stack is periodic, with one perfect trigonal prismatic sheet of 12 formula units between the two faces of a film of the insulator. The film was melted and quenched alone by the learned potential PET-MAD, with every mass set to 25 u, and four hydrogens on each face, which extra anions balance (two H₂O in an oxide). Restraints kept it within 21 Å, the anions apart, and each hydrogen on an anion near its face. That potential, with D3's dispersion, laid the sheet on the film and set the stack's height. Then r²SCAN+rVV10 relaxed its atoms for up to about eight steps at Γ, and r²SCAN at one other k-point lined up the sheet and the film's middle by the potentials at their atoms. The insulator's edges are medians over 6 cells of the glass alone, which PET-MAD quenched and r²SCAN relaxed. They are from PBE0 with 1/ε∞ of exact exchange, in one snapshot of PET-MAD's zero-point and 300 K vibrations. The sheet is cut from the 2H crystal, as r²SCAN+rVV10 relaxes that. Its edges are the free sheet's in HSE06, each moved as spin–orbit coupling moves r²SCAN's. The code is our DFT code, but for the crystal, the spin–orbit shifts and the glass's ε∞, which are VASP's.", "check_against_measurements": {"summary": "This method failed its check, against 20 barriers for holes by photoemission on MoS₂ and WS₂ of one or more layers. A change of insulator was 1.31 eV off (root mean square), where 0.5 was allowed and predicting no change gives 1.28. The values were 1.0 eV off, and the worst, one each of TiO₂ and ZnO, 2.5 eV. Three changes of channel on silica were 0.95 eV off, against 0.57. Six conduction edges by internal photoemission were from 0.4 eV too low to 1.4 eV too high. These figures are from before hydrogen was tethered to the anions in the melt. The channel's gap, which the barrier for electrons subtracts, is unchecked, as are the density, the permittivity and the bonds.", "properties": {}}, "caveats": ["The barriers rest on the dipoles of the film's faces, which the potential and the assumed amount of hydrogen set, and the standard errors leave that out. The potential feels no long-range field, and nothing keeps a film unpolarised. So a stack's barriers are for the film's middle, between faces whose own can differ by 2 eV. An insulator that is grown on a sheet may meet it quite differently, and its screening of the sheet's gap isn't included.", "A stack has a gap if r²SCAN gives it over 0.3 eV at its one k-point. The others are averaged in, and the mean is unsound if they are the majority.", "By our own rule, a cell is partly crystallised if its cations' strongest Bragg peak is over half a perfect crystal's. Glassy ones have 0.15 to 0.4 of it, and some lie between.", "The hybrid's gaps of these glasses can miss those of real films by about 2 eV either way. Silica's is 9.9 eV against a measured 8.9 (Afanas'ev and Stesmans, 2000).", "The quick quench leaves defects in some films, such as molecules of water, or silicon with under four anions."], "against_photoemission": "This very pair wasn't compared. In the check's SiO₂ on multilayer MoTe₂, the insulator's conduction edge over the channel's valence edge is 0.28 eV below one group's measured value. Nitrogen moves the valence edge, and this design may miss by another amount.", "this_stack": {"electron_barrier_ev": 2.263, "hole_barrier_ev": 4.53, "r2scan_gap_at_one_k_point_ev": 1.526}, "mean_of_all_stacks": {"electron_barrier_ev": 2.144, "hole_barrier_ev": 4.65, "percent_with_a_gap": 75.0}, "partly_crystallised": false, "strongest_bragg_peak_of_the_cations": 0.167, "closest_pair_across_without_hydrogen": {"atoms": "Te–O", "angstrom": 3.12}, "hydrogens_on_no_anion": 0, "oxygens_with_two_or_more_hydrogens": 0, "silicons_with_under_four_anions": 0, "quench_ps": 13.8, "structure_from_learned_potential": {"lattice_angstrom": [[12.271, 0.0, 0.0], [-6.135, 10.627, 0.0], [0.0, 0.0, 28.606]], "sites_fractional": [["Mo", 0.1663, 0.6546, 0.0594], ["Te", 0.8309, 0.3218, 0.9989], ["Te", 0.8343, 0.3217, 0.1231], ["Mo", 0.3334, 0.9883, 0.06], ["Te", 0.9987, 0.6539, 0.9972], ["Te", 0.0009, 0.6557, 0.1228], ["Mo", 0.1681, 0.1542, 0.0599], ["Te", 0.8328, 0.8203, 0.9966], ["Te", 0.8331, 0.8206, 0.1229], ["Mo", 0.3333, 0.4886, 0.0595], ["Te", 0.001, 0.1525, 0.9977], ["Te", 0.999, 0.1514, 0.1213], ["Mo", 0.5003, 0.8216, 0.0597], ["Te", 0.166, 0.487, 0.9965], ["Te", 0.1669, 0.4892, 0.122], ["Mo", 0.4999, 0.3219, 0.0604], ["Te", 0.1668, 0.9877, 0.9968], ["Te", 0.1666, 0.9874, 0.1227], ["Mo", 0.6664, 0.6547, 0.06], ["Te", 0.3337, 0.3216, 0.997], ["Te", 0.3329, 0.3225, 0.1229], ["Mo", 0.8322, 0.9859, 0.0595], ["Te", 0.5002, 0.6549, 0.9969], ["Te", 0.4997, 0.6549, 0.1225], ["Mo", 0.6658, 0.1541, 0.0608], ["Te", 0.3335, 0.8213, 0.9969], ["Te", 0.3329, 0.8208, 0.1224], ["Mo", 0.8329, 0.4892, 0.0608], ["Te", 0.5003, 0.1552, 0.9975], ["Te", 0.4993, 0.1548, 0.1232], ["Mo", 0.9999, 0.8215, 0.0598], ["Te", 0.6662, 0.4878, 0.9975], ["Te", 0.6663, 0.4888, 0.1234], ["Mo", 0.0003, 0.3209, 0.0599], ["Te", 0.6669, 0.9888, 0.997], ["Te", 0.6666, 0.9871, 0.1228], ["Si", 0.744, 0.3425, 0.8267], ["O", 0.0299, 0.3029, 0.2104], ["O", 0.5261, 0.183, 0.4652], ["O", 0.8608, 0.3068, 0.5516], ["O", 0.0562, 0.882, 0.4218], ["O", 0.4051, 0.2967, 0.8773], ["O", 0.0127, 0.6868, 0.2532], ["N", 0.9501, 0.2495, 0.9033], ["Si", 0.0472, 0.5541, 0.4742], ["O", 0.172, 0.1305, 0.3822], ["O", 0.3522, 0.3646, 0.4124], ["O", 0.325, 0.0921, 0.533], ["Si", 0.3346, 0.3595, 0.8471], ["O", 0.6049, 0.9183, 0.4831], ["Si", 0.0807, 0.2612, 0.6936], ["O", 0.6272, 0.3157, 0.8603], ["O", 0.1146, 0.3054, 0.4115], ["O", 0.8907, 0.245, 0.3839], ["O", 0.0237, 0.6529, 0.443], ["Si", 0.872, 0.698, 0.6992], ["O", 0.771, 0.9637, 0.7297], ["O", 0.2094, 0.8337, 0.697], ["Si", 0.8429, 0.6672, 0.336], ["Si", 0.2506, 0.1761, 0.6658], ["O", 0.4864, 0.938, 0.3208], ["Si", 0.2923, 0.5679, 0.5119], ["N", 0.8556, 0.5331, 0.3242], ["O", 0.2832, 0.0654, 0.4441], ["O", 0.4363, 0.5047, 0.8384], ["Si", 0.5449, 0.3109, 0.7563], ["O", 0.0816, 0.4882, 0.3807], ["O", 0.2453, 0.722, 0.6167], ["O", 0.2835, 0.2709, 0.8021], ["Si", 0.8442, 0.4264, 0.5396], ["O", 0.5692, 0.4992, 0.4582], ["O", 0.5515, 0.2363, 0.7091], ["Si", 0.991, 0.8723, 0.8078], ["O", 0.0769, 0.0858, 0.4621], ["Si", 0.0468, 0.3704, 0.2607], ["O", 0.4585, 0.2117, 0.7966], ["O", 0.6077, 0.8098, 0.332], ["O", 0.0679, 0.9702, 0.8497], ["O", 0.6283, 0.7388, 0.2474], ["Si", 0.697, 0.2671, 0.715], ["O", 0.9794, 0.1945, 0.8269], ["N", 0.7345, 0.1664, 0.4712], ["O", 0.5924, 0.7263, 0.436], ["O", 0.7486, 0.0185, 0.8622], ["O", 0.802, 0.6041, 0.6559], ["O", 0.9995, 0.8264, 0.6829], ["Si", 0.7595, 0.9887, 0.6014], ["O", 0.9805, 0.543, 0.5242], ["Si", 0.2321, 0.1166, 0.5667], ["Si", 0.2697, 0.5386, 0.7231], ["O", 0.9804, 0.4069, 0.4557], ["Si", 0.5353, 0.4754, 0.6119], ["Si", 0.1309, 0.9034, 0.7123], ["O", 0.9042, 0.0157, 0.6051], ["N", 0.5543, 0.4493, 0.75], ["O", 0.7471, 0.0646, 0.5574], ["O", 0.0652, 0.4359, 0.842], ["O", 0.8453, 0.4888, 0.8272], ["Si", 0.2199, 0.2815, 0.3859], ["Si", 0.7906, 0.0827, 0.6982], ["O", 0.8161, 0.4725, 0.5877], ["O", 0.6254, 0.9867, 0.3964], ["O", 0.8854, 0.9057, 0.7911], ["O", 0.72, 0.0301, 0.6487], ["Si", 0.0731, 0.8268, 0.2778], ["Ga", 0.6905, 0.661, 0.4594], ["O", 0.0955, 0.9883, 0.5707], ["O", 0.7429, 0.0612, 0.3195], ["O", 0.93, 0.1988, 0.6853], ["O", 0.9194, 0.7245, 0.822], ["O", 0.6594, 0.7414, 0.5163], ["O", 0.1989, 0.4496, 0.2707], ["O", 0.2515, 0.3391, 0.3332], ["O", 0.3564, 0.3013, 0.6939], ["Si", 0.3086, 0.4802, 0.311], ["O", 0.1393, 0.2084, 0.6539], ["N", 0.7974, 0.3893, 0.6806], ["Si", 0.4744, 0.2277, 0.8535], ["Si", 0.8364, 0.21, 0.3306], ["O", 0.8536, 0.7908, 0.5787], ["O", 0.7234, 0.3435, 0.4065], ["O", 0.8533, 0.7155, 0.476], ["O", 0.6361, 0.7479, 0.7847], ["Si", 0.1447, 0.0346, 0.4268], ["O", 0.2151, 0.8901, 0.2988], ["Si", 0.5613, 0.7714, 0.4847], ["O", 0.9516, 0.1855, 0.5047], ["Ga", 0.5266, 0.4278, 0.2978], ["Si", 0.6985, 0.0236, 0.4458], ["Si", 0.1923, 0.6131, 0.3572], ["Si", 0.9477, 0.9402, 0.5696], ["Si", 0.9834, 0.5672, 0.287], ["O", 0.6315, 0.5944, 0.5815], ["O", 0.0925, 0.8868, 0.7681], ["O", 0.489, 0.3359, 0.2459], ["O", 0.7827, 0.7482, 0.72], ["O", 0.7191, 0.1509, 0.7228], ["O", 0.4237, 0.7017, 0.5088], ["Si", 0.2023, 0.711, 0.6712], ["Si", 0.3881, 0.1556, 0.4825], ["O", 0.9738, 0.4352, 0.7517], ["Si", 0.0159, 0.356, 0.4088], ["Si", 0.9428, 0.0625, 0.4799], ["O", 0.3034, 0.5838, 0.3444], ["Si", 0.2842, 0.3837, 0.5531], ["O", 0.2136, 0.5354, 0.7745], ["O", 0.6688, 0.8363, 0.5961], ["O", 0.2027, 0.2295, 0.5523], ["O", 0.0918, 0.2133, 0.7441], ["Si", 0.7521, 0.4616, 0.6375], ["O", 0.3989, 0.2893, 0.4895], ["O", 0.964, 0.2631, 0.2993], ["O", 0.9008, 0.9542, 0.5183], ["O", 0.8293, 0.0166, 0.4416], ["O", 0.784, 0.2395, 0.8363], ["Si", 0.4196, 0.4139, 0.4631], ["N", 0.9101, 0.6092, 0.7365], ["O", 0.9647, 0.7961, 0.3173], ["Si", 0.9346, 0.616, 0.7962], ["Si", 0.9429, 0.5014, 0.7063], ["N", 0.057, 0.5714, 0.6649], ["O", 0.7392, 0.3814, 0.4982], ["O", 0.4025, 0.4036, 0.5855], ["Ga", 0.5162, 0.5794, 0.7841], ["Si", 0.7348, 0.3856, 0.3501], ["Si", 0.8226, 0.1823, 0.5216], ["Ga", 0.3226, 0.865, 0.3326], ["O", 0.2961, 0.1426, 0.6183], ["Si", 0.4545, 0.4495, 0.7078], ["Si", 0.6011, 0.6928, 0.302], ["O", 0.0749, 0.9244, 0.239], ["O", 0.1656, 0.4168, 0.6905], ["Si", 0.6127, 0.9444, 0.342], ["O", 0.9766, 0.4532, 0.256], ["Si", 0.9517, 0.7348, 0.435], ["O", 0.4186, 0.0865, 0.8739], ["O", 0.2917, 0.6687, 0.6997], ["O", 0.7592, 0.2837, 0.3219], ["Si", 0.7622, 0.8394, 0.7559], ["N", 0.4677, 0.5432, 0.3014], ["Si", 0.68, 0.2703, 0.458], ["Ga", 0.1533, 0.5496, 0.6094], ["Ga", 0.201, 0.163, 0.7578], ["O", 0.0747, 0.6349, 0.8043], ["O", 0.2617, 0.7524, 0.3798], ["Si", 0.0815, 0.5086, 0.7935], ["O", 0.1208, 0.6268, 0.3121], ["Si", 0.8529, 0.165, 0.8571], ["N", 0.3979, 0.5308, 0.7346], ["O", 0.1941, 0.5953, 0.482], ["O", 0.6048, 0.3831, 0.3394], ["O", 0.7113, 0.6586, 0.3183], ["O", 0.8473, 0.678, 0.3923], ["Si", 0.0696, 0.3142, 0.862], ["N", 0.3308, 0.4544, 0.4981], ["N", 0.2083, 0.0643, 0.7085], ["N", 0.2256, 0.4884, 0.5655], ["O", 0.6917, 0.3225, 0.7711], ["O", 0.6021, 0.3926, 0.6252], ["Si", 0.705, 0.7407, 0.5704], ["O", 0.2093, 0.3426, 0.8752], ["O", 0.5173, 0.5277, 0.6606], ["H", 0.0894, 0.275, 0.2049], ["H", 0.6946, 0.824, 0.2423], ["H", 0.1515, 0.0043, 0.2389], ["H", 0.4535, 0.3667, 0.223], ["H", 0.145, 0.9743, 0.8595], ["H", 0.7702, 0.9584, 0.85], ["H", 0.4282, 0.0802, 0.9071], ["H", 0.9329, 0.3045, 0.9248]]}, "structure_after_r2scan": {"lattice_angstrom": [[12.271, 0.0, 0.0], [-6.135, 10.627, 0.0], [0.0, 0.0, 28.606]], "sites_fractional": [["Mo", 0.1543, 0.6271, 0.0613], ["Te", 0.8183, 0.2932, 0.0011], ["Te", 0.8212, 0.2928, 0.1256], ["Mo", 0.3203, 0.958, 0.0619], ["Te", 0.9856, 0.6256, 0.9992], ["Te", 0.9883, 0.627, 0.125], ["Mo", 0.1562, 0.1255, 0.0622], ["Te", 0.8199, 0.7916, 0.999], ["Te", 0.8203, 0.7916, 0.1254], ["Mo", 0.3202, 0.4592, 0.0617], ["Te", 0.9878, 0.1243, 0.0001], ["Te", 0.9868, 0.1234, 0.1236], ["Mo", 0.4869, 0.7926, 0.062], ["Te", 0.1535, 0.4591, 0.9988], ["Te", 0.155, 0.4622, 0.1242], ["Mo", 0.4875, 0.2941, 0.0627], ["Te", 0.1543, 0.9589, 0.9989], ["Te", 0.1552, 0.9587, 0.1247], ["Mo", 0.6539, 0.6256, 0.0623], ["Te", 0.3211, 0.2926, 0.9991], ["Te", 0.3205, 0.2939, 0.1253], ["Mo", 0.8185, 0.9563, 0.0622], ["Te", 0.4874, 0.6259, 0.999], ["Te", 0.4862, 0.6252, 0.1249], ["Mo", 0.6539, 0.1247, 0.0629], ["Te", 0.3212, 0.7929, 0.9986], ["Te", 0.3199, 0.7919, 0.1249], ["Mo", 0.8192, 0.4601, 0.063], ["Te", 0.4878, 0.1265, 0.0004], ["Te", 0.4866, 0.1255, 0.1252], ["Mo", 0.987, 0.7931, 0.062], ["Te", 0.6534, 0.4593, 0.9994], ["Te", 0.6533, 0.4599, 0.126], ["Mo", 0.9877, 0.2932, 0.0623], ["Te", 0.6537, 0.9592, 0.9992], ["Te", 0.6532, 0.9576, 0.1255], ["Si", 0.7513, 0.3584, 0.8266], ["O", 0.0295, 0.2957, 0.212], ["O", 0.5272, 0.1867, 0.4649], ["O", 0.8635, 0.3109, 0.551], ["O", 0.0572, 0.8851, 0.4208], ["O", 0.4133, 0.316, 0.8757], ["O", 0.0138, 0.6911, 0.2535], ["N", 0.9555, 0.2545, 0.9022], ["Si", 0.0494, 0.5582, 0.4742], ["O", 0.1779, 0.1358, 0.3824], ["O", 0.3559, 0.3727, 0.4117], ["O", 0.3291, 0.0972, 0.5338], ["Si", 0.3409, 0.3755, 0.8451], ["O", 0.6022, 0.9202, 0.4833], ["Si", 0.0879, 0.2778, 0.691], ["O", 0.6344, 0.3322, 0.8598], ["O", 0.1176, 0.3102, 0.4105], ["O", 0.891, 0.2458, 0.3846], ["O", 0.026, 0.6571, 0.4428], ["Si", 0.8769, 0.7085, 0.6971], ["O", 0.781, 0.9782, 0.7281], ["O", 0.2177, 0.8505, 0.6901], ["Si", 0.8436, 0.6679, 0.336], ["Si", 0.2537, 0.1871, 0.6663], ["O", 0.4854, 0.9365, 0.3216], ["Si", 0.2922, 0.5691, 0.5133], ["N", 0.8589, 0.5355, 0.324], ["O", 0.2831, 0.0658, 0.445], ["O", 0.4403, 0.5211, 0.8358], ["Si", 0.5493, 0.3226, 0.7563], ["O", 0.0792, 0.4892, 0.3785], ["O", 0.2556, 0.7195, 0.617], ["O", 0.2926, 0.2866, 0.7999], ["Si", 0.8457, 0.43, 0.5391], ["O", 0.5707, 0.5034, 0.4599], ["O", 0.5561, 0.2465, 0.7096], ["Si", 0.0061, 0.8858, 0.8028], ["O", 0.077, 0.0884, 0.461], ["Si", 0.0474, 0.3701, 0.2607], ["O", 0.4651, 0.2246, 0.7968], ["O", 0.6103, 0.8118, 0.3324], ["O", 0.0958, 0.0064, 0.8361], ["O", 0.6306, 0.7398, 0.2475], ["Si", 0.702, 0.2785, 0.7154], ["O", 0.9838, 0.2079, 0.8247], ["N", 0.7354, 0.169, 0.4713], ["O", 0.5906, 0.7277, 0.4365], ["O", 0.7455, 0.0332, 0.8572], ["O", 0.807, 0.6125, 0.6542], ["O", 0.0035, 0.8363, 0.6795], ["Si", 0.7642, 0.9943, 0.6015], ["O", 0.9805, 0.5468, 0.5234], ["Si", 0.235, 0.1193, 0.5677], ["Si", 0.2753, 0.5513, 0.7221], ["O", 0.984, 0.4117, 0.455], ["Si", 0.5384, 0.4806, 0.6109], ["Si", 0.1358, 0.9136, 0.7085], ["O", 0.9085, 0.0198, 0.6058], ["N", 0.5586, 0.461, 0.7488], ["O", 0.7526, 0.0679, 0.5566], ["O", 0.068, 0.4468, 0.8421], ["O", 0.8519, 0.5054, 0.8266], ["Si", 0.2236, 0.2864, 0.3853], ["Si", 0.7977, 0.0964, 0.697], ["O", 0.8172, 0.476, 0.587], ["O", 0.6259, 0.9886, 0.3967], ["O", 0.8998, 0.916, 0.785], ["O", 0.7264, 0.0412, 0.6478], ["Si", 0.0718, 0.8308, 0.2783], ["Ga", 0.6917, 0.6654, 0.4598], ["O", 0.0989, 0.9898, 0.5716], ["O", 0.7432, 0.0626, 0.3199], ["O", 0.9368, 0.2135, 0.6832], ["O", 0.9378, 0.7436, 0.8233], ["O", 0.6636, 0.7494, 0.5162], ["O", 0.199, 0.4535, 0.2711], ["O", 0.2541, 0.3417, 0.3324], ["O", 0.3624, 0.3128, 0.6923], ["Si", 0.3093, 0.483, 0.3105], ["O", 0.1451, 0.2219, 0.6522], ["N", 0.8016, 0.3996, 0.6805], ["Si", 0.4816, 0.2444, 0.8536], ["Si", 0.8372, 0.2112, 0.3311], ["O", 0.8559, 0.7946, 0.5787], ["O", 0.7247, 0.3451, 0.4064], ["O", 0.8552, 0.7213, 0.4756], ["O", 0.647, 0.7609, 0.7825], ["Si", 0.1464, 0.0376, 0.4264], ["O", 0.2144, 0.8929, 0.2988], ["Si", 0.5607, 0.774, 0.4852], ["O", 0.9549, 0.1907, 0.5037], ["Ga", 0.5241, 0.4279, 0.2991], ["Si", 0.6976, 0.0251, 0.4463], ["Si", 0.1932, 0.6153, 0.3566], ["Si", 0.9516, 0.944, 0.5702], ["Si", 0.9872, 0.5709, 0.2863], ["O", 0.633, 0.5984, 0.5796], ["O", 0.0991, 0.8815, 0.7636], ["O", 0.4783, 0.3237, 0.2507], ["O", 0.7861, 0.7595, 0.7157], ["O", 0.7256, 0.163, 0.7223], ["O", 0.4247, 0.7025, 0.5105], ["Si", 0.2072, 0.7209, 0.6699], ["Si", 0.3892, 0.1583, 0.4826], ["O", 0.9732, 0.4423, 0.7512], ["Si", 0.0175, 0.3593, 0.408], ["Si", 0.9442, 0.0657, 0.4799], ["O", 0.3044, 0.5851, 0.3452], ["Si", 0.2854, 0.3845, 0.5534], ["O", 0.2104, 0.529, 0.7726], ["O", 0.6728, 0.8416, 0.5968], ["O", 0.2035, 0.2302, 0.5527], ["O", 0.1046, 0.24, 0.7423], ["Si", 0.7558, 0.469, 0.6371], ["O", 0.3968, 0.2908, 0.4883], ["O", 0.9651, 0.2645, 0.3001], ["O", 0.906, 0.9599, 0.5191], ["O", 0.8277, 0.0164, 0.4428], ["O", 0.7923, 0.2562, 0.8357], ["Si", 0.4206, 0.418, 0.463], ["N", 0.9139, 0.6217, 0.7359], ["O", 0.9644, 0.7981, 0.3183], ["Si", 0.9445, 0.6313, 0.7956], ["Si", 0.9464, 0.513, 0.7062], ["N", 0.061, 0.5816, 0.6649], ["O", 0.7401, 0.3841, 0.498], ["O", 0.4054, 0.4042, 0.5848], ["Ga", 0.5237, 0.593, 0.782], ["Si", 0.7377, 0.3884, 0.3499], ["Si", 0.8256, 0.1865, 0.5211], ["Ga", 0.3209, 0.8663, 0.3322], ["O", 0.297, 0.1465, 0.6196], ["Si", 0.4594, 0.4607, 0.7063], ["Si", 0.6031, 0.6948, 0.302], ["O", 0.0663, 0.9301, 0.2426], ["O", 0.1751, 0.435, 0.6843], ["Si", 0.6132, 0.9451, 0.3422], ["O", 0.9799, 0.4558, 0.2559], ["Si", 0.953, 0.738, 0.4347], ["O", 0.423, 0.1043, 0.8749], ["O", 0.293, 0.6839, 0.7035], ["O", 0.7605, 0.2853, 0.3221], ["Si", 0.7713, 0.852, 0.7529], ["N", 0.4687, 0.546, 0.3014], ["Si", 0.6812, 0.2731, 0.4578], ["Ga", 0.162, 0.5464, 0.6145], ["Ga", 0.1955, 0.1702, 0.7602], ["O", 0.0827, 0.6439, 0.8015], ["O", 0.2609, 0.754, 0.3797], ["Si", 0.083, 0.5135, 0.7924], ["O", 0.1261, 0.6319, 0.3108], ["Si", 0.8575, 0.1771, 0.8556], ["N", 0.405, 0.5457, 0.7321], ["O", 0.1958, 0.5987, 0.4832], ["O", 0.6087, 0.3879, 0.3397], ["O", 0.7119, 0.6587, 0.3186], ["O", 0.8478, 0.6779, 0.3925], ["Si", 0.0739, 0.3246, 0.8614], ["N", 0.3303, 0.4557, 0.4985], ["N", 0.2045, 0.0748, 0.7094], ["N", 0.227, 0.4879, 0.5668], ["O", 0.6982, 0.3367, 0.7709], ["O", 0.6054, 0.3992, 0.6252], ["Si", 0.7077, 0.7459, 0.5703], ["O", 0.2149, 0.3557, 0.8731], ["O", 0.5213, 0.5373, 0.6586], ["H", 0.0003, 0.2072, 0.2151], ["H", 0.7003, 0.822, 0.2407], ["H", 0.144, 0.991, 0.2284], ["H", 0.435, 0.3429, 0.2268], ["H", 0.1678, 0.0084, 0.8508], ["H", 0.7642, 0.9662, 0.8598], ["H", 0.4324, 0.0957, 0.908], ["H", 0.9377, 0.3008, 0.9274]]}, "definitions": "The barrier for holes is the channel's valence edge less the insulator's, and that for electrons is the insulator's conduction edge less the channel's. By our own rule, the glass's valence edge passes over one filled level for every 20 anions, which in oxides usually puts it 0.2 to 0.7 eV under the highest, and with nitrogen can put it further. Its conduction edge passes over up to as many empty levels that are spread over fewer than ten atoms.", "run_times": ["r²SCAN and HSE06 on the channel in our DFT code, 2 runs (3 to 12 atoms): 17 to 235 s each on 16 vCPUs (AMD EPYC, Intel Xeon).", "melt, quench and vibrations of the glass with PET-MAD, 6 runs (117 atoms): 2,548 to 3,934 s each on 4 vCPUs (AMD EPYC).", "r²SCAN relaxation of the glass in our DFT code, 6 runs (117 atoms): 154 to 211 s each on 16 vCPUs (AMD EPYC).", "levels of the glass in our DFT code, once with HSE06 and twice with dielectric-dependent PBE0, 6 runs (117 atoms): 202 to 371 s each on 16 vCPUs (AMD EPYC).", "melt and quench of the film with PET-MAD, 16 runs (174 atoms): 1,606 to 3,369 s each on 4 vCPUs (AMD EPYC, Intel Xeon).", "relaxation of the sheet on the film with PET-MAD and D3, 16 runs (210 atoms): 471 to 1,171 s each on 4 vCPUs (AMD EPYC, Intel Xeon).", "r²SCAN+rVV10 relaxation of the stack in our DFT code, 16 runs (210 atoms): 83 to 332 s each on 16 vCPUs (AMD EPYC)."]}